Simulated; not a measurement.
{"material": "Fm-3m MgO(100) on Fm-3m Pt(100)", "what": "A dielectric film's permittivity, and the inverse capacitance of its ideal interface, calculated in r²SCAN+rVV10", "check_against_measurements": "The interface capacitance from this method failed its check against measurements, so it is only an ideal, abrupt interface's and shouldn't be taken for a real device's. On six measured capacitors it did worse than guessing, being about 60 m²/F too low for two of amorphous Al₂O₃, for which sapphire stood in, and from 7 too low to 9 too high for the others. The permittivities were far better than guessing, but also missed the bars that were set beforehand: the static one through a few crystals with soft modes, and the electronic one narrowly.", "cell": {"method": "Both lattices are from r²SCAN+rVV10 in VASP, and the electrode is strained to fit the film. This is the pair's smallest fit, whose faces needn't be those that would grow. The learned potential PET-MAD, with D3's dispersion, relaxed 32 placings and chose the endings and how the two lie. r²SCAN+rVV10 in our DFT code then relaxed the stack to 0.01 eV/Å, within any symmetry that it nearly had, and with the electrode's last 3 Å held where that potential left it. The DFT runs have no spin. It wasn't searched for unstable modes, and nothing tests whether the two would react.", "film": {"bulk_lattice_lengths_A": [4.185, 4.185, 4.185], "atoms": 88, "thickness_between_outer_atoms_A": 21.2, "plane_at_the_interface_before_relaxing": "4 Mg and 4 O"}, "electrode": {"bulk_lattice_lengths_A": [3.935, 3.935, 3.935], "atoms": 25, "thickness_between_outer_atoms_A": 8.7, "plane_at_the_interface_before_relaxing": "5 Pt", "strain_in_the_plane": "−4.9% and −4.9%"}, "shortest_distance_across": "2.13 Å, from the electrode's Pt to the film's O"}, "definitions": "The permittivity is along the film's normal. For a film of thickness t, 1/C per area is t/(ε ε₀) plus this one interface's inverse capacitance, and a capacitor's other interface adds its own. t counts from where the film would begin if all its atoms had the density of its middle, and each Å by which that plane is moved into the film adds 11.29/ε m²/F. A negative value only means that the film acts thinner than t. The added oxide thickness is the same quantity in Å of SiO₂. The electrode's imperfect screening is included. A small part of that, the Fermi level's rise within its bands, was worked out from its levels outside the program. Here t counts from 1.29 Å above the electrode's highest atom. Our DFT code's own output counts t from the input's dielectric_boundary, midway between the two sides, and lacks that small part, so it prints another value.", "with_relaxed_ions": {"method": "r²SCAN+rVV10, on 5×5 k-points with 0.15 eV of Gaussian smearing. A charged sheet over the film draws in 3×10¹² electrons per cm², and the values come from a straight line through the potential's change in the film. The ions relax in its field, at 0 K, with the film free along its normal and in shear but clamped in its plane. Constant forces cancel those that the first relaxation left.", "program": "Our DFT code (PAW, 500 eV)", "known_error": "The permittivity was a median of 4% from measurements at room temperature, on 39 crystals, but four of the five measured above 30 came out 18 to 110% too high. The inverse capacitance failed its check, and in trials on about 40 stacks a thicker film, a tighter relaxation or an electrode's finer k-mesh moved it by up to 0.8 m²/F, but for one that then fell into another structure.", "errors_from_the_lines_bend_and_any_leak_alone": {"permittivity": 0.02, "inverse_capacitance_m2_per_F": 0.02}, "static_permittivity": 9.81, "inverse_interface_capacitance_m2_per_F": -0.7, "added_oxide_thickness_A": -0.2}, "with_frozen_ions": {"method": "r²SCAN+rVV10, on 5×5 k-points with 0.15 eV of Gaussian smearing. A charged sheet over the film draws in 3×10¹² electrons per cm², and the values come from a straight line through the potential's change in the film. The ions are frozen.", "program": "Our DFT code (PAW, 500 eV)", "known_error": "The permittivity was 5% too high on average, against 36 measured crystals. This inverse capacitance wasn't compared with measurements. A k-mesh twice as fine moved it by up to 0.3 m²/F on ten electrodes. VASP repeated it within 0.5 on five of the six stacks that had a value in both codes.", "errors_from_the_lines_bend_and_any_leak_alone": {"permittivity": 0.005, "inverse_capacitance_m2_per_F": 0.07}, "electronic_permittivity": 3.02, "inverse_interface_capacitance_m2_per_F": -1.7, "added_oxide_thickness_A": -0.6}, "bulk_crystal": {"method": "The dielectric response of the film's bulk crystal in r²SCAN+rVV10, along the film's normal, at 0 K and in a fixed cell", "program": "our DFT code", "known_error": "Against measurements, the electronic value was 5% too high on average (41 crystals). The static one was a median of 5% off (43), but up to 60% too high where a mode is soft, and over three times too high in rutile.", "pressure_at_this_lattice_GPa": 1.3, "static_permittivity": 9.38, "electronic_permittivity": 3.01}, "structure": {"about": "As relaxed above. The first 88 atoms are the film's.", "cell_in_the_plane_A": [[5.918, 0.0], [0.0, 5.918]], "symbols": "Mg O Mg O Mg O Mg O Mg O Mg O Mg O Mg O Mg O Mg O Mg O Mg O Mg O Mg O Mg O Mg O Mg O Mg O Mg O Mg O Mg O Mg O Mg O Mg O Mg O Mg O Mg O Mg O Mg O Mg O Mg O Mg O Mg O Mg O Mg O Mg O Mg O Mg O Mg O Mg O Mg O Mg O Mg O Mg O Pt Pt Pt Pt Pt Pt Pt Pt Pt Pt Pt Pt Pt Pt Pt Pt Pt Pt Pt Pt Pt Pt Pt Pt Pt", "positions_A": "5.93 5.92 38.04; 1.49 1.48 38.08; 1.49 1.48 35.96; 2.97 5.92 35.95; 5.93 5.92 33.85; 1.49 1.48 33.85; 1.49 1.48 31.75; 0.01 0.00 31.75; 2.97 2.96 29.65; 1.49 1.48 29.65; 1.49 1.48 27.55; 0.01 2.96 27.55; 0.01 0.00 25.45; 1.49 1.48 25.45; 1.49 1.48 23.35; 2.97 0.00 23.35; 0.01 5.91 21.25; 1.49 1.48 21.25; 1.49 1.48 19.14; 0.02 5.90 19.14; 5.88 0.02 17.00; 1.49 1.48 17.08; 5.93 2.96 38.04; 1.49 4.44 38.08; 1.49 4.44 35.96; 2.97 2.96 35.95; 5.93 2.96 33.85; 1.49 4.44 33.85; 1.49 4.44 31.75; 0.01 2.96 31.75; 2.97 5.92 29.65; 1.49 4.44 29.65; 1.49 4.44 27.55; 0.01 5.92 27.55; 0.01 2.96 25.45; 1.49 4.44 25.45; 1.49 4.44 23.35; 2.97 2.96 23.35; 0.01 2.96 21.25; 1.49 4.44 21.26; 1.49 4.44 19.19; 0.03 2.97 19.14; 5.90 2.91 17.00; 1.49 4.44 16.84; 2.97 5.92 38.04; 4.45 1.48 38.08; 4.45 1.48 35.96; 5.93 5.92 35.95; 2.97 5.92 33.85; 4.45 1.48 33.85; 4.45 1.48 31.75; 2.97 0.00 31.75; 5.93 2.96 29.65; 4.45 1.48 29.65; 4.45 1.48 27.55; 2.97 2.96 27.55; 2.97 0.00 25.45; 4.45 1.48 25.45; 4.45 1.48 23.35; 5.93 0.00 23.35; 2.97 5.92 21.25; 4.45 1.48 21.24; 4.45 1.48 19.15; 2.95 5.90 19.14; 2.99 0.04 17.00; 4.45 1.48 17.13; 2.97 2.96 38.04; 4.45 4.44 38.08; 4.45 4.44 35.96; 5.93 2.96 35.95; 2.97 2.96 33.85; 4.45 4.44 33.85; 4.45 4.44 31.75; 2.97 2.96 31.75; 5.93 5.92 29.65; 4.45 4.44 29.65; 4.45 4.44 27.55; 2.97 5.92 27.55; 2.97 2.96 25.45; 4.45 4.44 25.45; 4.45 4.44 23.35; 5.93 2.96 23.35; 2.97 2.96 21.25; 4.45 4.44 21.25; 4.45 4.44 19.14; 2.95 2.97 19.14; 3.01 2.93 17.00; 4.45 4.44 17.08; 2.67 2.07 6.00; 2.08 0.29 8.05; 2.67 2.08 10.14; 2.07 0.27 12.25; 2.67 2.08 14.24; 3.85 5.62 6.00; 3.26 3.84 8.05; 3.85 5.62 10.14; 3.24 3.86 12.25; 3.84 5.62 14.24; 0.30 0.89 6.00; 5.63 5.03 8.05; 0.31 0.88 10.14; 5.65 5.02 12.25; 0.30 0.87 14.24; 1.49 4.44 6.00; 0.90 2.66 8.05; 1.49 4.44 10.12; 0.91 2.68 12.25; 1.49 4.44 14.71; 5.04 3.25 6.00; 4.45 1.48 8.05; 5.05 3.26 10.14; 4.45 1.48 12.19; 5.05 3.25 14.24"}, "run_times": ["structure search with the learned potential PET-MAD and D3 (113 atoms): 154 s on 16 vCPUs (AMD EPYC).", "r²SCAN+rVV10 relaxation of the stack in our DFT code (113 atoms): 134 s on 16 vCPUs (AMD EPYC).", "r²SCAN+rVV10 gating of the stack with frozen ions in our DFT code (113 atoms): 308 s on 16 vCPUs (AMD EPYC).", "r²SCAN+rVV10 gating of the stack with relaxed ions in our DFT code (113 atoms): 996 s on 16 vCPUs (AMD EPYC).", "r²SCAN+rVV10 dielectric response of the bulk crystal in our DFT code (2 atoms): 12 s on 16 vCPUs (AMD EPYC)."]}